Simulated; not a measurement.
{"formula": "Tl6SeO12", "space_group": "R-3", "property": "relaxed structure and formation energy", "method": {"name": "r²SCAN", "program": "our DFT code", "known_error": "On oxides and halides in our tests, it missed measured formation enthalpies by 0.07 eV per atom and volumes by 1% on average. Its competing phases and elements may have used any of our builds. Put on one zero, their energies agreed within 0.13 meV per atom in nine of ten, but about one magnetic run in fifty ended in another state."}, "notes": ["A learned potential took the relaxation's first steps, and DFT finished it. No distortion of lower symmetry was looked for, except any that an order of spins or orbitals brings, so the crystal may be unstable against one.", "The values with spin–orbit coupling rest on a further run, with no atom moved. All the others leave it out. In our tests on six compounds, our DFT code and VASP differed by 0.01 eV per atom on average in the coupling's effect on the formation energy.", "The hull is built from a list of measured and predicted phases of these elements, in the same method. Most of those were relaxed by a learned potential and then loosely by DFT, which in a few left the potential's cell as it was.", "Without spin–orbit coupling, which lowers free atoms of Tl, Pb, Bi and Po, the cohesive energy is too high.", "A label such as O1 counts that element's sites, in the structure's order.", "The formation energy is relative to hcp Tl, trigonal Se and O₂ molecules.", "Our list of phases has no other structure of this formula, so none was compared.", "Its two gaps alone don't show whether spin–orbit coupling has inverted the bands."], "caution": "Some of these results are doubtful; see the notes after them.", "structure": {"cell": {"a": 9.577, "c": 9.526}, "sites": [["Tl", "18f", 0.0492, 0.262, 0.6532], ["Se", "3a", 0, 0, 0], ["O", "18f", 0.0243, 0.2268, 0.4012], ["O", "18f", 0.0446, 0.1763, 0.893]], "relaxed_in": "r²SCAN", "before_relaxation": {"source": "a calculated one from the Alexandria database", "space_group": "R-3", "cell": {"a": 9.718, "c": 9.688}, "sites": [["Tl", "18f", 0.0493, 0.2623, 0.6525], ["Se", "3a", 0, 0, 0], ["O", "18f", 0.0247, 0.2271, 0.4018], ["O", "18f", 0.0445, 0.177, 0.8933]]}}, "values": {"formation_energy_eV_per_atom": -0.748, "energy_above_hull_meV_per_atom": 13, "cohesive_energy_eV_per_atom": 3.33, "band_gap_eV": 0.0, "states_at_fermi_level_per_eV_per_atom": 0.018, "unenhanced_sommerfeld_coefficient_mJ_per_K2_per_mol_of_atoms": 0.04, "density_g_per_cm3": 9.86, "volume_Å3_per_atom": 13.27, "magnetic_order": "none", "formation_energy_with_spin_orbit_eV_per_atom": -0.716, "band_gap_with_spin_orbit_eV": 0.05, "dimensions_of_bonding": 3, "is_polar": false, "nearest_neighbours_Å": {"Se–O": 1.83, "Tl–O": 2.11}, "neighbours": {"Tl": "7 O (2 at 2.11 to 2.13 and 5 at 2.40 to 2.52 Å, the nearest two 172° apart)", "Se": "6 O at 1.83 Å [SeO₆ octahedron]", "O1": "4 Tl (2 at 2.11 to 2.13 and 2 at 2.40 to 2.42 Å, the nearest two 109° apart)", "O2": "1 Se at 1.83 Å and 3 Tl (1 at 2.42, 1 at 2.45 and 1 at 2.52 Å)"}, "shortest_distances_of_other_pairs_Å": {"Tl–Tl": 3.46}, "lowest_mixture_of_other_formulas": [{"formula": "Tl2O3", "space_group": "Ia-3", "share_of_atoms": 0.658, "formation_energy_eV_per_atom": -0.783, "structure_is_from": "the Materials Project"}, {"formula": "TlSeO4", "space_group": "R-3", "share_of_atoms": 0.316, "formation_energy_eV_per_atom": -0.776, "structure_is_by_analogy": true}, {"formula": "O2", "space_group": "C2/m", "share_of_atoms": 0.026, "formation_energy_eV_per_atom": -0.028, "structure_is_from": "the Materials Project"}], "energy_above_that_mixture_meV_per_atom": 13}, "notes_on_the_results": {"notes": ["The states at the Fermi level are averaged over about 0.1 eV. The mesh of k-points doesn't resolve so few, so they and the Sommerfeld coefficient are only rough.", "Through its 7 O, Tl shares edges with 8 Tl and 1 Se, and corners with 2 Tl and 1 Se. Through its 6 O, Se shares edges with 6 Tl, and corners with 6 Tl.", "The relaxed crystal is itself among the listed phases, one built by analogy with a form of Tl₆TeO₁₂.", "No moments survive from a start with parallel spins.", "Any gap is under 0.05 eV, as the valence and conduction bands touch or nearly do. They are at most 0.04 eV apart.", "Its bands, in r²SCAN, touch or overlap only slightly, and that functional can close a real gap."]}, "run_times": {"relaxation_and_ground_state": ["The learned potential PET-MAD, first guess at the structure, which DFT may not use (19 atoms): 19 s on 4 vCPUs (AMD EPYC).", "Our DFT code, r²SCAN single point, 2 runs (19 atoms): 12 s (81 k-points, light settings) and 28 s (54 k-points, spin-polarised) on 4 vCPUs (Intel Xeon).", "Our DFT code, r²SCAN single point, 2 runs (19 atoms): 5 s (81 k-points, spin-polarised, light settings) and 9 s (432 k-points) on 16 vCPUs.", "Our DFT code, r²SCAN relaxation (19 atoms, 160 k-points, 4 steps): 11 s on 16 vCPUs (Intel Xeon).", "Our DFT code, r²SCAN single point with band energies, 3 runs (19 atoms, 160 k-points): from 8 s (bands at 11 k-points) to 38 s (bands at 586 k-points) on 16 vCPUs (Intel Xeon), summing to 69 s.", "Our DFT code, r²SCAN single point with density of states (19 atoms, 81 k-points, 648-point k-mesh for the density of states): 18 s on 16 vCPUs (Intel Xeon).", "Our DFT code, r²SCAN+SOC single point with density of states (19 atoms, 81 k-points, 648-point k-mesh for the density of states): 3.6 min on 16 vCPUs (Intel Xeon).", "Our DFT code, r²SCAN+SOC single point with band energies, 2 runs (19 atoms, 81 k-points): 16 s (with a search for the band edges over many further k-points) and 36 s (bands at 9 k-points) on 16 vCPUs (Intel Xeon).", "Together these used 1.8 vCPU-hours."]}}